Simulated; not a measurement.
{"step": "C2H4* → CH2CH* + H*", "covered_by": "Al(CH3)*, 6 in the cell, or 6.4 a nm²", "face": "NiAl(110)", "about": "Part of a network of reactions for the thermal atomic layer deposition of NiAl on itself. The slab was cut from the crystal at rev-vdW-DF2's lattice (a = 2.881 Å), and is 6.2 Å thick, with its lowest 50% of atoms held and Al and Ni outermost. In rev-vdW-DF2 it had the lowest surface energy of 8 endings of 5 low-index faces that aren't polar, each in its smallest cell, at chemical potentials midway between those of the film's equilibria with its two neighbouring solids. In rev-vdW-DF2's tests of this slab with Cl, CO and an adatom, a finer k-mesh than the energies' moved an energy of adsorption by up to 0.02 eV (1.2%), a wider cell (where the site was the same) by 0.01 eV (1.1%), and more held layers by 0.04 eV (2.9%), where the percentages are of those energies' mean size.", "method": "Plane-wave PAW DFT in our DFT code. rev-vdW-DF2 made the structures and vibrations, from starts that learned potentials proposed, and r²SCAN+rVV10, optB88-vdW and RPBE are single points on those structures. optB88-vdW is close kin to rev-vdW-DF2, so their agreement shows little. RPBE has no dispersion, so it binds large fragments too weakly, to the slab and to each other. A star marks what is adsorbed. Energies are electronic, with no zero-point energy unless they say so. PET-MAD ran with D3 dispersion. The slab is Al32Ni32, with its lowest 32 atoms held, in a cell of 0.94 nm² by 25 Å, with a dipole correction. Its k-mesh is 2×2 shifted for structures and 3×3 for energies, which are extrapolated from a Gaussian smearing of 0.2 eV. Each energy had a search for lower electronic states. rev-vdW-DF2's also tested for a magnet, and the other methods have spin only where it found one. In a bond or a structure the slab's atoms are marked (s) and the layer's (l), and z is from the slab's highest atom under the layer alone. Atoms count as bonded within 1.22 times the sum of their covalent radii plus 0.1 Å, and hollows of different stacking aren't told apart. Wavenumbers are with the slab held still, so by the reduced mass the stretch of a bond to one of its atoms is too low, by up to about half where that atom is much the lighter. The layer is held still too, so the stretch of a heavy atom's bond to one of its light atoms can be several times too low. The layer's copies are spectators, and whatever the equation names is added to them. Every structure has that same count, which stay whole on the slab but are arranged anew, and its energy is taken against the layer alone, as its own search arranged it, which needn't be the lowest way. What is added can squeeze the spectators into the rest of a small cell, which can cost more than on a wide face at this coverage. Only a metal atom that is added, bare or in a complex, may bond to spectators, and not if one of its ligands is their like. Any other bond to one counts as another species, and so as another step. Whether such a layer would form, or last at a process's temperature, isn't tested here. Each reactant and product is at its lowest found, in a cell of its own with the whole layer.", "the_layer_alone_in_rev-vdW-DF2": {"copies_by_their_bonds": {"Al to 2 Al and 2 Ni": 6}, "contacts_of_bonding_length_between_copies": {"Al–Al": 4}}, "search": "The learned potential PET-MAD began 18 scans and 40 guesses with the bonds half made, tried tops in 112 further arrangements of the spectators, and refined the lowest. DFT tried 1 of its lowest paths, and a lower one may exist. Moves between sites, of the spectators too, are taken to be faster than the step.", "known_errors": ["Against 15 barriers of small molecules on Ru, Rh, Ir and NiAl, derived from measurements (three are those of functionals that match molecular beams, one of them RPBE), the mean absolute error was 0.41 eV (46% of the mean size) in rev-vdW-DF2, 0.50 (55%) in r²SCAN+rVV10, 0.35 (39%) in optB88-vdW and 0.16 (18%) in RPBE. On average rev-vdW-DF2 put the 7 from the gas 0.56 eV (77%) too low, the 5 splittings on the surface 0.29 eV (31%) too low and the 3 recombinations 0.28 eV (22%) too high. In rev-vdW-DF2, 29 differences between them of over 0.2 eV (0.87 on average) were 58% off, and 86% had the right sign. So rev-vdW-DF2 missed our pass mark (0.2 eV and 25%, with differences under 50% off and 85% right in sign). RPBE met it. Trends between faces are barely tested. No measured case had a halogen, a precursor or a large ligand, or was on Mo or a silicide.", "That check is of clean faces. Among spectators only two values were checked, water's binding among O on Ru and CO's barrier to burning among O on Rh (with 0.44 of a layer, against the measured 0.5), and the mean absolute error was 0.18 eV (20% of the mean size) in rev-vdW-DF2, 0.33 (37%) in r²SCAN+rVV10, 0.18 (21%) in optB88-vdW and 0.27 (30%) in RPBE. These are too few for a pass.", "A lower arrangement may exist. A fragment that is no step's reactant has seldom had such a start.", "Of 161 random states and tops on covered faces, a search twice as long from another seed found one lower by over 0.1 eV for 29 (18%), by 1.12 eV at most, and only a higher one for 25. It found one for 1 of the 2 that had none.", "In 14 random cases with no spin in the narrower cells, VASP's r²SCAN+rVV10 gave the saddles' heights over their two ends within 0.008 eV of this program's on average (1.0% of their mean size), and 0.04 eV at worst."], "outcome": "On the lowest proposed path DFT couldn't converge this step's saddle, so the barrier is only an estimate, which may be too high or too low. The top is no stationary point: DFT relaxed it with its reacting coordinates held where PET-MAD's path was highest, and with springs on any other bond within the adsorbate that was about to part. ", "top_above_the_reactants_eV": {"clean": {"rev-vdW-DF2": 0.9, "r²SCAN+rVV10": 0.8, "optB88-vdW": 1.01, "RPBE": 1.09}}, "top_above_the_free_molecule_eV": {"clean": {"rev-vdW-DF2": 0.4, "r²SCAN+rVV10": 0.15, "optB88-vdW": 0.57, "RPBE": 1.2}}, "top_above_the_products_eV": {"clean": {"rev-vdW-DF2": 0.69, "r²SCAN+rVV10": 0.75, "optB88-vdW": 0.74, "RPBE": 0.63}}, "reaction_energy_eV": {"covered": {"rev-vdW-DF2": 0.71, "r²SCAN+rVV10": 0.47, "optB88-vdW": 0.88, "RPBE": 1.77, "range": "1.30 eV, 136% of their mean size (0.41 eV without RPBE)", "signs": "agree"}, "clean": {"rev-vdW-DF2": 0.21, "r²SCAN+rVV10": 0.06, "optB88-vdW": 0.27, "RPBE": 0.46}}, "in_rev-vdW-DF2": {"apart": {"C2H4*": "it lies clear of the slab", "CH2CH*": "C to 1 Al and 1 Ni; C to 1 Ni", "H*": "H to 2 Ni"}, "at_the_top": {"bonds_to_the_slab_Å": {"C4–Ni(s)": [2.02], "H6–Ni(s)": [1.57]}, "own_bonds_Å": {"C1–H2": 1.1, "C1–H3": 1.1, "C1–C4": 1.34, "C4–H5": 1.1}, "bader_charge_e": -0.39, "bader_charges_e": {"C1": -0.06, "H2": 0.02, "H3": -0.01, "C4": -0.24, "H5": -0.02, "H6": -0.09}, "work_function_eV": {"the_layer_alone": 4.16, "with_it": 4.11}, "wavenumbers_cm-1": "940i 103 115 189 258 385 467 655 856 957 1001 1234 1342 1484 1551 2931 2987 3062", "to_the_nearest_spectators_Å": ["C1–H(l) 2.79", "C1–H(l) 2.79", "H3–Al(l) 3.11"]}}, "notes": ["C2H4* is bound differently on the clean face (C to 1 Ni (×2)), so the two faces' values are of unlike states."], "run_times": ["a search for a fragment's layers with the learned potential PET-MAD (119 atoms): 1,716 s on 16 vCPUs (AMD EPYC).", "anneals by molecular dynamics, and relaxations with a learned potential, and not DFT (94 atoms): 139 s on one shared H100.", "relaxations with a learned potential, and not DFT (94 atoms): 1 s on one shared H100.", "rev-vdW-DF2 relaxation of a slab in our DFT code, 5 runs (94 atoms): 48 to 112 s each on 16 vCPUs (AMD EPYC).", "rev-vdW-DF2 single point on a slab in our DFT code, with a search for lower electronic states, 3 runs (94 to 100 atoms): 32 to 221 s each on 16 vCPUs (AMD EPYC, Intel Xeon).", "a search for a fragment's poses with the learned potential PET-MAD (70 atoms): 107 s on 16 vCPUs (AMD EPYC).", "a search for a step's saddles with the learned potential PET-MAD, 2 runs (70 to 100 atoms): 427 to 1,593 s each on 16 vCPUs (AMD EPYC).", "a search for a fragment's poses among spectators with the learned potential PET-MAD (100 atoms): 323 s on 16 vCPUs (Intel Xeon).", "rev-vdW-DF2 search for a saddle and its ends in our DFT code, with the learned potential PET-MAD choosing the steps (100 atoms): 2,120 s on 16 vCPUs (Intel Xeon).", "r²SCAN+rVV10 single point on a slab in our DFT code, with a search for lower electronic states, 2 runs (94 to 100 atoms): 92 to 153 s each on 16 vCPUs (AMD EPYC, Intel Xeon).", "optB88-vdW single point on a slab in our DFT code, with a search for lower electronic states, 2 runs (94 to 100 atoms): 35 to 79 s each on 16 vCPUs (AMD EPYC, Intel Xeon).", "RPBE single point on a slab in our DFT code, with a search for lower electronic states, 2 runs (94 to 100 atoms): 22 to 26 s each on 16 vCPUs (AMD EPYC).", "rev-vdW-DF2 force constants of an adsorbate by finite differences in our DFT code (100 atoms): 731 s on 16 vCPUs (Intel Xeon)."]}